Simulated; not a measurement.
{"formula": "GdPd2In", "space_group": "Fm-3m", "property": "magnetic moments under pressure", "method": {"name": "r²SCAN, from cells of slightly less and more volume with the shape and atoms relaxed, at 0 K", "program": "dft", "known_error": "In our tests of r²SCAN on three strongly magnetic metals, the net moment's fall with pressure was within 12% of the measured one in two of them, but three times too small in YFe₂, and in 29 crystals whose d ln m/d ln V was 1 or more, another meta-GGA found no magnetic order in half, and typically differed by a factor of two in the rest."}, "notes": ["The remaining notes are on the crystal's structure and ground state.", "A real form can lie above another if it is made at high pressure or temperature. DFT can also misrank two forms, as r²SCAN puts rutile above anatase, and hcp Co above bcc.", "r²SCAN can choose the wrong magnetic order in a metal."], "structure": {"cell": {"a": 6.794}, "sites": [["Gd", "4a", 0, 0, 0], ["Pd", "8c", 0.25, 0.25, 0.25], ["In", "4b", 0.5, 0.5, 0.5]], "relaxed_in": "r²SCAN", "starting_structure": "a measured one from the Crystallography Open Database"}, "values": {"log_moment_slope_with_log_volume": 0.02, "hydrostatic_bulk_modulus_GPa": 110}, "ground_state": {"method": "r²SCAN", "program": "dft", "energy_above_hull_meV_per_atom": 30, "magnetic_order": "antiferromagnetic"}, "notes_on_the_results": {"notes": ["With 2% less and more volume (steps of 0.02 in ln V), and the shape and atoms relaxed, in the same magnetic order, the pressure changes by +2.31 and −2.10 GPa, which is a bulk modulus of 110 GPa.", "The integral of the spin density's size, which is 1.83 μB per atom, changes by −0.04% when squeezed and by +0.05% when stretched, so d ln m/d ln V is 0.02.", "The remaining notes are on the crystal's structure and ground state.", "The crystal lies 30 meV per atom above another structure of this formula, one built by analogy in space group P6_3/mmc."]}, "run_times": {"this_property": ["r²SCAN relaxation in a fixed cell, 5 runs (8 atoms, 500 k-points, spin-polarised, 1 step): 11 to 13 s each on 16 vCPUs (AMD EPYC), summing to 59 s."]}}